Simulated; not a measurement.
{"step": "CH3CH2CHC* → CH3CHCHC* + H*", "face": "Ir(111)", "about": "Part of a network of reactions for the thermal atomic layer deposition of Ir on itself. The slab was cut from the crystal at rev-vdW-DF2's lattice (a = 3.859 Å), and is 11.1 Å thick, with its lowest 67% of atoms held. In rev-vdW-DF2's tests of this slab with Cl, CO and an adatom, a finer k-mesh than the energies' moved an energy of adsorption by up to 0.02 eV (1.0%), a wider cell (where the site was the same) by 0.05 eV (2.3%), and more held layers by 0.06 eV (2.9%), where the percentages are of those energies' mean size.", "method": "Plane-wave PAW DFT in our DFT code. rev-vdW-DF2 made the structures and vibrations, from starts that learned potentials proposed, and r²SCAN+rVV10, optB88-vdW and RPBE are single points on those structures. optB88-vdW is close kin to rev-vdW-DF2, so their agreement shows little, and RPBE has no dispersion, so it binds large fragments too weakly. A star marks what is adsorbed. Each fragment is alone in its cell on a clean face, where a film that grows is crowded and rough. Energies are electronic, with no zero-point energy unless they say so. The slab is Ir96, with its lowest 64 atoms held, in a cell of 1.03 nm² by 30 Å, with a dipole correction. Its k-mesh is 2×2 shifted for structures and 3×3 shifted for energies, which are extrapolated from a Gaussian smearing of 0.2 eV. Each energy had a search for lower electronic states. rev-vdW-DF2's also tested for a magnet, and the other methods have spin only where it found one. Wavenumbers are with the slab held still, so by the reduced mass the stretch of a bond to one of its atoms is too low, by up to about half where that atom is much the lighter. Reactants and products are each at their lowest found, and apart, from runs that aren't among those timed here. Atoms count as bonded within 1.22 times the sum of their covalent radii plus 0.1 Å, and hollows of different stacking aren't told apart.", "search": "The learned potential PET-MAD began 18 scans and 40 guesses with the bonds half made, and refined the lowest, which it also tried at 24 other places. Another learned potential climbed from 32 copies of the lowest tops. DFT tried 3 of the lowest paths, and a lower one may exist. Moves between sites and conformers are taken to be faster than the step. One calculator jumped between all these structures, which is the likely cause of any warning on its trajectory's energy.", "known_errors": ["Against 15 barriers of small molecules on Ru, Rh, Ir and NiAl, derived from measurements (three are those of functionals that match molecular beams, one of them RPBE), the mean absolute error was 0.41 eV (46% of the mean size) in rev-vdW-DF2, 0.50 (55%) in r²SCAN+rVV10, 0.35 (39%) in optB88-vdW and 0.16 (18%) in RPBE. On average rev-vdW-DF2 put the 7 from the gas 0.56 eV (77%) too low, the 5 splittings on the surface 0.29 eV (31%) too low and the 3 recombinations 0.28 eV (22%) too high. In rev-vdW-DF2, 29 differences between them of over 0.2 eV (0.87 on average) were 58% off, and 86% had the right sign. So rev-vdW-DF2 missed our pass mark (0.2 eV and 25%, with differences under 50% off and 85% right in sign). RPBE met it. Trends between faces are barely tested. No measured case had a halogen, a precursor or a large ligand, or was on Mo or a silicide.", "A random 162 steps were searched again on PET-MAD alone, about three times as hard and from another seed. In rev-vdW-DF2 its top was over 0.1 eV lower (about 14% of a typical barrier) in 24, and that much higher in 11. Only 10 of the lower ones were converged saddles that lead to the products, and those were at most 0.5 eV lower.", "As a test of the program alone, VASP made r²SCAN+rVV10 single points on the same structures for 1099 steps of smaller fragments without spin. Its barriers differed from our DFT code's by a mean 0.004 eV (0.6% of their mean size), and by at most 0.03."], "outcome": "The top is a saddle that was converged on DFT's forces, with a negative curvature along its mode. DFT relaxations from its two sides gave the structures before and after it. Those could stop at 0.05 eV/Å, so either may be a shelf and no true minimum.", "top_above_the_reactants_eV": {"rev-vdW-DF2": 0.76, "r²SCAN+rVV10": 0.73, "optB88-vdW": 0.86, "RPBE": 0.96, "range": "0.23 eV, 28% of their mean size (0.13 eV without RPBE)"}, "reaction_energy_eV": {"rev-vdW-DF2": 0.01, "r²SCAN+rVV10": -0.06, "optB88-vdW": 0.07, "RPBE": 0.26, "range": "0.32 eV, of values near zero (0.13 eV without RPBE)", "signs": "differ"}, "rates": {"about": "By transition-state theory, at kT/h over the highest in free energy of the top and the two sides, with no tunnelling, diffusion or count of equivalent paths. Where two fragments meet, a constant is per site, and is to be multiplied by both coverages. The adsorbate's atoms vibrate harmonically on a rigid slab, with imaginary modes and those under 50 cm⁻¹ raised to that, which understates the entropy of what is loosely bound.", "°C": [200, 300, 400], "forward": {"rev-vdW-DF2_zero_point_change_to_the_top_eV": -0.14, "rev-vdW-DF2_prefactor_over_the_top_at_300_°C_per_s": "5.4e+12", "log10_rate_constant_per_s": {"rev-vdW-DF2": [6.0, 7.3, 8.1], "r²SCAN+rVV10": [6.4, 7.6, 8.4], "optB88-vdW": [5.0, 6.4, 7.4], "RPBE": [3.9, 5.5, 6.6], "range": [2.5, 2.1, 1.8], "range_without_RPBE": [1.4, 1.2, 1.0]}}, "backward": {"rev-vdW-DF2_zero_point_change_to_the_top_eV": -0.01, "rev-vdW-DF2_prefactor_over_the_top_at_300_°C_per_s": "1.5e+13", "log10_rate_constant_per_s": {"rev-vdW-DF2": [5.2, 6.7, 7.7], "r²SCAN+rVV10": [4.9, 6.4, 7.4], "optB88-vdW": [4.9, 6.4, 7.4], "RPBE": [5.7, 7.1, 8.0], "range": [0.8, 0.7, 0.6], "range_without_RPBE": [0.3, 0.3, 0.3]}}}, "in_rev-vdW-DF2": {"apart": {"CH3CH2CHC*": "C to 3 Ir; C to 1 Ir", "CH3CHCHC*": "C to 3 Ir; C to 1 Ir (×2)", "H*": "H to 1 Ir"}, "along_the_path": {"before": {"eV_against_the_top_on_the_structures_mesh": -0.78, "parting_C4–H6_Å": 1.11, "bonded": "C to 3 Ir; C to 1 Ir"}, "top": {"eV_against_the_top_on_the_structures_mesh": 0.0, "parting_C4–H6_Å": 1.5, "bonded": "C to 3 Ir; C to 1 Ir (×2); H to 1 Ir"}, "after": {"eV_against_the_top_on_the_structures_mesh": -0.61, "parting_C4–H6_Å": 2.57, "bonded": "C to 3 Ir; C to 1 Ir (×2); H to 2 Ir"}}, "at_the_top": {"bonds_to_the_slab_Å": {"C1–Ir(s)": [1.99, 2.02, 2.1], "C2–Ir(s)": [2.17], "C4–Ir(s)": [2.43], "H6–Ir(s)": [1.62]}, "own_bonds_Å": {"C1–C2": 1.44, "C2–C4": 1.51, "C4–C7": 1.52}, "bader_charge_e": -0.25, "bader_charges_e": {"C1": -0.39, "C2": -0.05, "C4": -0.04, "C7": 0.03}, "work_function_eV": {"clean": 5.75, "with_it": 4.82}, "d_band_centre_of_the_bonded_atoms_when_clean_eV": -2.13, "largest_move_of_a_slab_atom_Å": 0.18, "wavenumbers_cm-1": "748i 72 120 209 226 280 356 407 454 531 547 622 814 888 947 1034 1074 1130 1162 1257 1305 1358 1422 1428 2112 2919 2952 2978 3002 3018", "structure_Å": "C1 0.00 0.00 1.26; C2 1.14 -0.29 2.08; H3 1.12 -1.14 2.77; C4 2.12 0.80 2.45; H5 1.58 1.65 2.90; H6 2.95 1.83 1.74; C7 3.26 0.29 3.31; H8 3.79 -0.53 2.81; H9 2.86 -0.09 4.26; H10 3.99 1.08 3.53; Ir(s) -0.06 1.56 0.04; Ir(s) 1.42 -0.95 0.03; Ir(s) -1.40 -0.91 0.13; Ir(s) 2.71 1.45 0.18"}}, "run_times": ["a search for a fragment's poses with the learned potential PET-MAD (106 atoms): 265 s on 16 vCPUs (AMD EPYC).", "a search for a step's saddles with the learned potential PET-MAD (106 atoms): 1,209 s on 16 vCPUs (AMD EPYC).", "rev-vdW-DF2 search for a saddle and its ends in our DFT code, with the learned potential PET-MAD choosing the steps (106 atoms): 1,290 s on 16 vCPUs (AMD EPYC).", "rev-vdW-DF2 relaxation of a slab in our DFT code (96 atoms): 58 s on 16 vCPUs (AMD EPYC).", "rev-vdW-DF2 single point on a slab in our DFT code, with a search for lower electronic states, 3 runs (96 to 106 atoms): 37 to 657 s each on 16 vCPUs (AMD EPYC).", "r²SCAN+rVV10 single point on a slab in our DFT code, with a search for lower electronic states, 2 runs (96 to 106 atoms): 276 to 280 s each on 16 vCPUs (AMD EPYC).", "optB88-vdW single point on a slab in our DFT code, with a search for lower electronic states, 2 runs (96 to 106 atoms): 70 to 87 s each on 16 vCPUs (AMD EPYC).", "RPBE single point on a slab in our DFT code, with a search for lower electronic states, 2 runs (96 to 106 atoms): 52 to 69 s each on 16 vCPUs (AMD EPYC).", "searches for saddles and their ends with a learned potential, and not DFT (106 atoms): 20 s on one shared H100.", "rev-vdW-DF2 force constants of an adsorbate by finite differences in our DFT code, 2 runs (106 atoms): 643 to 690 s each on 16 vCPUs (AMD EPYC)."]}